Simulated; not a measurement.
{"material": "amorphous SiO₂/largely crystalline HfO₂ with an oxide layer of 50% Ce and 50% W", "family": "dipole layers between amorphous silica and largely crystalline hafnia", "design": {"dopant": "Ce", "codopant": "W", "share": 50}, "added_cations_1e14_per_cm2": {"Ce": 3.63, "W": 3.63}, "method": "Learned potentials made this structure. NEP89 quenched the two films, and PET-MAD relaxed them, and then, with every mass set to 25 u, melted the middle of the stack at 5000 K, held it at 3200 K for 4.5 ps, cooled it to 1400 K in 9 ps and then to 100 K, and relaxed it. r²SCAN at 500 eV (PAW, Γ point, dipole correction) then relaxed it for up to 12 steps, towards 0.12 eV/Å. Atoms tagged 0 stayed where the potentials put them, and those tagged 2 moved as one body. The undoped stacks' and crystalline oxides' values were calculated beforehand in the DFT code, with the same PAW files. A threshold shift is the vacuum step of a blank, which is the same stack with a layer of HfO₂, less this stack's.", "check_against_measurements": "This method missed its check: for six elements, differences between mean shifts were 0.32 V off, where 0.25 was allowed and predicting no change gives 0.44. That supports a large change's direction, and not its size. The other quantities are unchecked. No measured shift was compared for Ce. No measured shift was compared for W.", "limits": "There is no silicon channel, gate metal or fixed charge, and the layer was put at the interface by hand. The potentials have no explicit long-range electrostatics. PET-MAD's energies favour large dipoles more than r²SCAN's do, so it probably exaggerates differences between layers. The slab's free faces can set its gap. The melt's height is fixed by an assumed volume for each oxide, which the added thickness mostly repeats.", "note": "This is one small glass. Its step scatters from glass to glass by 0.6 to 1.2 V, depending on the layer, so only the mean of many is a prediction. A state's shares are as the DFT code divides it among the atoms, and another division would give other shares.", "zero_of_the_shifts": "The blank only adds HfO₂ to HfO₂, which should shift nothing, yet its vacuum step lies 0.26 ± 0.05 V from that of the stack with no layer, for an unknown cause. So the zero of these shifts is unsure by about that much, and those from the blank were mostly more negative than the measured ones.", "threshold_shift_of_all_cells_V": {"mean": -0.465, "standard_error": 0.059, "cells": 124, "mean_from_the_stack_with_no_layer": -0.196}, "r2SCAN": {"vacuum_step_hafnia_less_silica_eV": -0.463, "slab_gap_eV": 0.638, "highest_filled_state_shares": {"O": 0.95, "Si": 0.0, "Hf": 0.04, "Ce": 0.01, "W": 0.0}, "lowest_empty_state_shares": {"O": 0.04, "Si": 0.0, "Hf": 0.0, "Ce": 0.95, "W": 0.0}, "threshold_shift_V": -1.177, "largest_force_left_eV_per_angstrom": 0.111, "dopants": {"Ce": {"effective_coordination_number": 4.95, "oxygen_bond_angstrom": 2.239, "share_of_its_oxygens_on_Si": 0.42, "share_of_its_oxygens_on_Hf": 0.38}, "W": {"effective_coordination_number": 4.71, "oxygen_bond_angstrom": 1.845, "share_of_its_oxygens_on_Si": 0.1, "share_of_its_oxygens_on_Hf": 0.55}}, "Si_O_Si_bridges": 43, "oxygens_on_one_Si": 10, "O_O_bonds": 0}, "HSE06_on_that_structure": {"vacuum_step_hafnia_less_silica_eV": -0.523, "slab_gap_eV": 1.957}, "structure_from_the_learned_potentials": {"cell_angstrom": [10.5, 10.5, 30.0], "elements": "O O Si O Si O Si O O O O Si O Si O O Si O O O O O O Si O O O O Si O O O Si Si Si O O Si O O Si O Si O O Si Si O O Si O Si Si O Si Si O O O O O O O O O O O Si O O Si Si O O Hf Hf O O O Hf Hf O O O O Hf Hf O Hf O Hf Hf O O O O O O O Hf Hf O O O O O O O O O Hf Hf O O O Hf Hf O O Hf O Hf O O O O Hf O Hf Hf O Hf Hf O O O O O Hf O Hf O O O O Ce W O O O O O O O Ce Ce O O O O O O W O O O W Ce O O O W", "tags": "0000110011101101010100000011000010000101101100111010111101000110010010101112212211121221222121112122111121111221121212222122211122211222121212211111111111111111111111111111", "positions_angstrom": [[2.664, 7.051, 7.407], [5.564, 3.476, 7.878], [6.219, 0.589, 6.908], [2.446, 10.055, 8.818], [1.395, 3.275, 13.946], [8.405, 10.046, 9.822], [6.163, 3.412, 6.378], [1.375, 8.033, 5.374], [9.34, 9.32, 12.162], [7.108, 6.891, 10.026], [10.172, 6.781, 11.793], [8.824, 4.387, 7.196], [4.343, 7.252, 9.639], [1.426, 8.492, 15.026], [7.292, 1.156, 8.02], [1.566, 5.38, 10.594], [5.41, 6.345, 5.884], [5.98, 9.45, 9.786], [6.736, 7.254, 5.575], [0.351, 10.258, 10.162], [0.376, 8.959, 7.626], [8.032, 5.595, 7.876], [9.531, 3.603, 8.436], [0.558, 3.048, 8.458], [3.46, 4.846, 8.457], [6.916, 9.828, 6.174], [1.015, 10.011, 15.421], [0.106, 2.28, 14.001], [0.179, 8.973, 6.027], [4.008, 6.889, 5.19], [3.392, 2.081, 8.478], [5.607, 4.732, 5.56], [2.198, 3.854, 10.874], [7.649, 8.38, 6.366], [3.836, 6.4, 8.334], [9.908, 4.815, 6.055], [5.872, 1.86, 5.911], [9.832, 7.946, 12.89], [5.21, 6.528, 7.483], [1.358, 7.896, 9.903], [7.645, 2.168, 11.616], [7.77, 8.082, 7.976], [5.724, 7.892, 10.287], [9.76, 6.586, 9.355], [9.162, 8.438, 5.728], [3.307, 0.58, 7.856], [8.246, 6.822, 8.855], [9.083, 1.395, 11.511], [6.812, 1.626, 12.982], [0.934, 4.253, 5.95], [2.052, 3.435, 12.439], [4.21, 3.451, 8.742], [7.014, 0.254, 9.483], [0.765, 8.276, 13.543], [1.074, 9.276, 9.084], [9.472, 10.402, 10.98], [0.987, 2.714, 5.328], [3.779, 3.576, 10.409], [1.383, 4.032, 7.479], [1.86, 5.415, 5.316], [4.829, 0.07, 7.604], [1.184, 2.963, 9.935], [6.681, 1.5, 10.466], [2.594, 0.757, 6.401], [7.766, 3.491, 6.396], [7.529, 3.446, 14.995], [0.278, 0.039, 5.521], [2.464, 6.873, 5.787], [5.7, 7.506, 11.857], [0.528, 1.597, 7.71], [0.516, 6.613, 10.426], [1.073, 1.298, 6.18], [7.507, 5.201, 19.027], [6.13, 3.676, 17.282], [8.768, 5.225, 20.665], [2.51, 8.768, 24.389], [1.039, 8.771, 22.996], [4.393, 2.273, 18.824], [9.01, 8.779, 22.788], [2.512, 1.766, 24.388], [8.926, 8.842, 20.646], [0.338, 8.558, 19.495], [10.258, 5.471, 19.01], [1.364, 0.02, 24.81], [10.07, 3.635, 21.05], [2.511, 5.264, 24.386], [10.427, 3.518, 23.273], [4.942, 5.43, 19.169], [7.764, 5.27, 24.373], [3.809, 7.017, 24.759], [5.174, 7.019, 23.283], [3.716, 1.61, 20.593], [3.808, 0.017, 24.764], [7.436, 3.566, 20.963], [6.401, 7.072, 17.065], [2.733, 10.238, 19.922], [9.01, 1.769, 22.791], [3.006, 8.285, 15.239], [1.042, 5.267, 22.99], [5.172, 0.018, 23.286], [3.726, 5.427, 20.733], [4.898, 8.391, 18.88], [8.059, 8.585, 18.697], [5.041, 7.041, 21.157], [3.756, 8.772, 22.803], [7.848, 10.482, 20.682], [10.211, 6.845, 21.174], [2.537, 7.3, 20.663], [9.985, 10.249, 17.863], [6.286, 8.77, 22.99], [5.175, 3.518, 23.283], [0.836, 3.44, 19.077], [1.616, 1.48, 17.735], [6.288, 1.767, 22.996], [4.639, 3.528, 21.071], [10.429, 7.019, 23.272], [4.02, 8.843, 20.596], [9.061, 7.022, 24.741], [6.618, 0.016, 24.808], [7.763, 8.77, 24.375], [9.014, 5.271, 22.788], [6.399, 6.961, 19.166], [1.364, 3.519, 24.81], [9.059, 0.021, 24.751], [3.76, 1.765, 22.802], [4.948, 0.047, 21.181], [0.84, 0.27, 19.371], [6.514, 10.217, 17.319], [7.766, 1.768, 24.379], [10.426, 0.021, 23.276], [3.808, 3.514, 24.759], [7.956, 2.966, 17.039], [8.578, 1.852, 20.658], [6.288, 5.27, 22.989], [6.619, 3.522, 24.804], [1.366, 7.016, 24.804], [7.711, 7.13, 20.739], [9.059, 3.52, 24.744], [3.37, 2.298, 16.931], [3.76, 5.265, 22.803], [6.045, 3.628, 19.277], [1.042, 1.77, 22.994], [6.62, 7.02, 24.803], [10.02, 1.851, 19.275], [2.154, 3.962, 17.595], [4.657, 9.028, 16.48], [7.351, 7.119, 15.48], [1.86, 2.128, 20.261], [8.569, 8.747, 15.932], [7.713, 3.777, 11.696], [4.91, 2.254, 15.261], [8.69, 6.061, 16.138], [10.36, 10.481, 21.142], [0.575, 7.431, 15.904], [6.991, 5.829, 12.359], [0.251, 1.312, 15.925], [2.286, 2.539, 15.149], [6.194, 8.559, 15.016], [1.888, 4.982, 20.157], [9.937, 3.477, 17.147], [8.439, 1.114, 16.365], [6.47, 5.951, 14.445], [8.251, 9.836, 17.279], [7.504, 2.195, 18.859], [1.021, 4.749, 14.519], [3.785, 0.32, 16.741], [6.091, 2.874, 14.126], [0.468, 5.468, 16.438], [1.822, 6.798, 18.042], [5.382, 4.126, 13.122], [8.528, 7.294, 13.641], [1.048, 6.825, 19.608]]}, "structure_after_r2SCAN": {"cell_angstrom": [10.5, 10.5, 30.0], "elements": "O O Si O Si O Si O O O O Si O Si O O Si O O O O O O Si O O O O Si O O O Si Si Si O O Si O O Si O Si O O Si Si O O Si O Si Si O Si Si O O O O O O O O O O O Si O O Si Si O O Hf Hf O O O Hf Hf O O O O Hf Hf O Hf O Hf Hf O O O O O O O Hf Hf O O O O O O O O O Hf Hf O O O Hf Hf O O Hf O Hf O O O O Hf O Hf Hf O Hf Hf O O O O O Hf O Hf O O O O Ce W O O O O O O O Ce Ce O O O O O O W O O O W Ce O O O W", "tags": "0000110011101101010100000011000010000101101100111010111101000110010010101112212211121221222121112122111121111221121212222122211122211222121212211111111111111111111111111111", "positions_angstrom": [[2.664, 7.051, 7.407], [5.564, 3.476, 7.878], [6.219, 0.589, 6.908], [2.446, 10.055, 8.818], [1.586, 3.876, 13.958], [8.363, 10.083, 9.916], [6.163, 3.412, 6.378], [1.375, 8.033, 5.374], [9.552, 9.521, 12.167], [7.082, 6.921, 10.025], [10.19, 6.894, 11.8], [8.824, 4.387, 7.196], [4.344, 7.266, 9.637], [1.495, 8.994, 14.936], [7.292, 1.156, 8.02], [1.58, 5.495, 10.478], [5.41, 6.345, 5.884], [5.958, 9.497, 9.766], [6.736, 7.254, 5.575], [0.314, 10.452, 10.038], [0.376, 8.959, 7.626], [8.032, 5.595, 7.876], [9.531, 3.603, 8.436], [0.558, 3.048, 8.458], [3.46, 4.846, 8.457], [6.916, 9.828, 6.174], [1.029, 10.547, 14.938], [0.19, 3.046, 14.091], [0.179, 8.973, 6.027], [4.008, 6.889, 5.19], [3.392, 2.081, 8.478], [5.607, 4.732, 5.56], [2.228, 3.988, 10.822], [7.649, 8.38, 6.366], [3.836, 6.4, 8.334], [9.908, 4.815, 6.055], [5.872, 1.86, 5.911], [9.959, 8.118, 12.868], [5.21, 6.528, 7.483], [1.284, 8.025, 9.942], [7.629, 2.309, 11.588], [7.77, 8.082, 7.976], [5.712, 7.942, 10.274], [9.734, 6.616, 9.368], [9.162, 8.438, 5.728], [3.307, 0.58, 7.856], [8.224, 6.823, 8.86], [9.078, 1.549, 11.477], [6.835, 1.832, 12.993], [0.934, 4.253, 5.95], [2.142, 3.779, 12.417], [4.21, 3.451, 8.742], [6.998, 0.305, 9.509], [0.891, 8.346, 13.545], [1.035, 9.366, 9.073], [9.5, 10.563, 10.958], [0.987, 2.714, 5.328], [3.802, 3.611, 10.392], [1.383, 4.032, 7.479], [1.86, 5.415, 5.316], [4.829, 0.07, 7.604], [1.208, 3.038, 9.934], [6.669, 1.58, 10.462], [2.594, 0.757, 6.401], [7.766, 3.491, 6.396], [7.719, 3.884, 14.776], [0.278, 0.039, 5.521], [2.464, 6.873, 5.787], [5.726, 7.625, 11.859], [0.528, 1.597, 7.71], [0.499, 6.699, 10.413], [1.073, 1.298, 6.18], [7.725, 5.943, 19.005], [6.462, 4.441, 17.171], [8.999, 5.93, 20.599], [2.768, 9.473, 24.302], [1.298, 9.476, 22.909], [4.654, 2.933, 18.701], [9.269, 9.484, 22.702], [2.77, 2.471, 24.302], [9.165, 9.542, 20.576], [0.571, 9.227, 19.384], [10.493, 6.162, 18.931], [1.623, 0.724, 24.723], [10.314, 4.323, 20.946], [2.769, 5.969, 24.3], [10.686, 4.222, 23.187], [5.157, 6.112, 19.083], [8.023, 5.974, 24.286], [4.067, 7.721, 24.672], [5.432, 7.723, 23.196], [3.965, 2.313, 20.502], [4.066, 0.722, 24.677], [7.684, 4.248, 20.868], [6.565, 7.636, 17.05], [2.958, 10.92, 19.836], [9.269, 2.473, 22.704], [3.078, 8.846, 15.181], [1.301, 5.971, 22.904], [5.43, 0.723, 23.199], [3.961, 6.109, 20.651], [5.122, 9.098, 18.805], [8.229, 9.27, 18.638], [5.296, 7.736, 21.055], [4.015, 9.477, 22.716], [8.087, 11.179, 20.594], [10.479, 7.538, 21.086], [2.783, 7.986, 20.576], [10.186, 10.856, 17.698], [6.545, 9.474, 22.903], [5.433, 4.222, 23.196], [1.027, 4.113, 19.052], [1.82, 1.984, 17.604], [6.547, 2.471, 22.91], [4.884, 4.215, 20.965], [10.688, 7.723, 23.185], [4.239, 9.559, 20.519], [9.32, 7.726, 24.654], [6.876, 0.721, 24.721], [8.022, 9.474, 24.288], [9.273, 5.975, 22.701], [6.596, 7.66, 19.19], [1.622, 4.223, 24.723], [9.318, 0.726, 24.665], [4.019, 2.47, 22.716], [5.183, 0.749, 21.089], [1.06, 0.897, 19.246], [6.674, 10.791, 17.089], [8.024, 2.472, 24.292], [10.684, 0.726, 23.189], [4.067, 4.218, 24.672], [8.206, 3.607, 16.904], [8.83, 2.537, 20.576], [6.547, 5.974, 22.902], [6.878, 4.226, 24.717], [1.625, 7.72, 24.718], [7.965, 7.838, 20.717], [9.317, 4.225, 24.658], [3.534, 2.847, 16.899], [4.019, 5.969, 22.716], [6.304, 4.332, 19.152], [1.301, 2.474, 22.907], [6.878, 7.725, 24.716], [10.263, 2.486, 19.184], [2.342, 4.52, 17.528], [4.776, 9.552, 16.409], [7.454, 7.59, 15.471], [2.112, 2.8, 20.137], [8.672, 9.252, 15.862], [7.686, 3.917, 11.642], [5.174, 2.713, 15.381], [8.852, 6.533, 16.056], [10.6, 11.157, 21.05], [0.66, 8.131, 16.032], [7.092, 6.063, 12.459], [0.444, 1.816, 15.823], [2.496, 3.067, 15.078], [6.328, 8.978, 14.893], [2.121, 5.664, 20.09], [10.152, 4.132, 17.107], [8.64, 1.705, 16.26], [6.541, 6.352, 14.49], [8.407, 10.419, 17.161], [7.776, 2.899, 18.735], [1.376, 5.391, 14.475], [3.894, 0.832, 16.672], [6.242, 3.204, 14.084], [0.672, 6.092, 16.385], [2.101, 7.433, 17.974], [5.467, 4.454, 13.115], [8.598, 7.581, 13.598], [1.295, 7.5, 19.526]]}, "run_times": ["melt and quench of 2 cells with the learned potential PET-MAD, 64 runs (172 atoms): 3,196 to 5,453 s each on 4 vCPUs (AMD EPYC).", "r²SCAN relaxation, 128 runs (172 atoms): 432 to 8,788 s each on 16 vCPUs (AMD EPYC, Intel Xeon).", "HSE06 single point, 4 runs (172 atoms): 599 to 1,943 s each on 16 vCPUs (AMD EPYC, Intel Xeon)."]}